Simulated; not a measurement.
{"formula": "Ca3Co2Ga7", "space_group": "Cmmm", "property": "plasma frequency and Fermi velocity", "method": {"name": "r²SCAN", "program": "The DFT code and BoltzTraP2 26.3.1", "known_error": "In our tests on 28 metals, its plasma frequencies missed the measured ones by 13% in the median and were mostly too high, most of all in the magnets Fe and FeSn, at 1.7 and 2.6 times the measured."}, "notes": ["BoltzTraP2 interpolated the bands from 1483 irreducible k-points. The sums over the Fermi surface are at 300 K, without spin–orbit coupling. The plasma frequency is Drude's, unscreened. All electrons are taken to have one mean free path λ, which isn't calculated. Correlations that make electrons heavier are left out.", "These are the figures of the magnetic order that is given, and can change much with that order.", "The remaining notes are on the crystal's structure and ground state.", "r²SCAN puts the magnetic metals Cr, Fe and Co too low in energy beside many of their compounds, so one that has been made can seem unstable, most of all where that element is among its competing phases.", "r²SCAN can give a metal moments that are too large, or that the real one lacks, and can choose the wrong order."], "values": {"plasma_frequency_eV": 2.11, "rms_fermi_velocity_1e5_m_per_s": 3.13, "resistivity_times_mean_free_path_1e-16_ohm_m2": 38.3, "lowest_plasma_frequency_eV": 1.24, "highest_plasma_frequency_eV": 3.13, "resistivity_times_mean_free_path_along_best_axis_1e-16_ohm_m2": 19.0, "resistivity_times_mean_free_path_along_worst_axis_1e-16_ohm_m2": 97.6}, "structure": {"cell": {"a": 4.505, "b": 22.519, "c": 4.523}, "sites": [["Ca", "2a", 0, 0, 0], ["Ca", "4i", 0, 0.1851, 0], ["Co", "4j", 0, 0.3931, 0.5], ["Ga", "2c", 0.5, 0, 0.5], ["Ga", "4i", 0, 0.4072, 0], ["Ga", "4j", 0, 0.0908, 0.5], ["Ga", "4j", 0, 0.2858, 0.5]], "relaxed_in": "r²SCAN", "starting_structure": "a calculated one from the Alexandria database"}, "ground_state": {"method": "r²SCAN", "program": "dft", "energy_above_hull_meV_per_atom": 142, "magnetic_order": "antiferromagnetic"}, "notes_on_the_results": {"notes": ["The plasma frequency is 3.13 eV along a, 1.43 along c and 1.24 along b, with a root mean square of 2.11. On their own k-mesh, these sums have 0.33 states per eV and atom at the Fermi level.", "The resistivity times λ is 19.0 × 10⁻¹⁶ Ω m² along a, 65.7 along c and 97.6 along b, with a harmonic mean of 38.3."]}, "run_times": {"this_property": ["r²SCAN single point with band energies, 12 runs (24 atoms, 240 k-points, spin-polarised): from 77 s (bands at 40 k-points) to 6.2 min (bands at 320 k-points) on 16 vCPUs, summing to 47 min.", "BoltzTraP2, band interpolation and Boltzmann transport, 5 runs (24 atoms): from 5 s (20 bands, 40 irreducible k-points) to 14 s (22 bands, 1,483 irreducible k-points) on 4 vCPUs (Intel Xeon), summing to 38 s.", "Together these used 13 vCPU-hours."]}}